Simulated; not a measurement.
{"property": "core-level binding energies and their shifts (XPS)", "surface": "bare Mo(110)", "species": "H2Se (hydrogen selenide), adsorbed whole. Its Se is bonded to 2 Mo of the surface.", "structure_from": "r²SCAN+rVV10 in our DFT code relaxed it, after a search with a learned potential. It's the lowest structure found in which the adsorbate stays whole, but the search also met a lower product of a reaction. In that functional it lies at -1.20 eV from the clean slab and the free adsorbate.", "series": ["Core levels after adsorption of the hydrides of Ge, As, Se and Br on bare Mo(110), changing the element", "Core levels after adsorption of the hydrides of group 16 on bare Mo(110), changing the element", "Core levels after adsorption of H2Se on the close-packed faces of bare metals, changing the metal", "Core levels after adsorption of H2Se on the metals, nitrides and oxides that meet in selective deposition, changing the surface"], "slab": "The slab was cut from the bulk crystal, with 4 atomic layers. The lowest 2 are held at the bulk's places. Here its cell has 64 Mo, Se and 2 H in all, on 1.12 nm², which makes 0.89 of the added species per nm².", "definition": "A binding energy is the energy that takes one electron out of that atom's core shell, with the other electrons relaxed and the nuclei held, as in the main line of an X-ray photoelectron spectrum (XPS). It counts from the Fermi level. For a shift from a gas, the clean face's work function is added. A shift is this line less the other, so that a positive one is a higher binding energy. Its initial-state part is the change in the depth of the shell's Kohn–Sham level without a hole, and its final-state part is the rest, which is negative where the hole is better screened. Satellites, multiplets and vibrations are left out.", "method": "Plane-wave PAW DFT in VASP 6.6.1, in r²SCAN, RPBE and PBEsol, all on that one structure, with a cutoff of 450 eV, real-space projectors, Gaussian smearing of 0.15 eV, a Γ-centred 3×3 mesh, and the Coulomb kernel cut off across the vacuum. The PAW files are Mo_sv, Se_GW and H. Each energy is the difference of two self-consistent total energies, with and without the hole (ΔSCF). The hole is spherical and has no spin, and the rest of the core is frozen. The runs have no spin. The electron goes to the Fermi level. Our own classical correction, for a charge and its mirror image with the calculated dipole, takes out the repulsion of the hole's periodic images. Charges are Bader's, from critic2, and count the hole's own. They're only a rough guide to a shift, since a hole makes its atom's basin swell, and the border between two atoms of one element moves easily. So a species' gain of Bader electrons overstates what the hole draws from the slab, most of all where its atom is bonded to the surface. A bond here is a distance within about 0.4 Å of the sum of two covalent radii.", "scale": "The calculation gives only differences, so each functional is made to match one measured line of each element, which no shift depends on: Se 3d5/2 at 53.1 eV from the Fermi level in 2H-NbSe₂ (as given by Merentsov et al., 2023); Mo 3d5/2 at 227.9 eV from the Fermi level in molybdenum (as given by the X-Ray Data Booklet).", "known_errors": "Our lab check was on faces of metals, clean and with atoms or small molecules. r²SCAN missed 19 measured shifts of the substrate's own top atoms by 0.07 eV on average, or 20% of their mean size (RPBE by 0.06 eV and PBEsol by 0.06 eV), and by 0.1 at most, and had the right sign in 15 of the 15 of 0.2 eV or more. It missed 34 binding energies by 0.20 eV on average, or 0.05% (RPBE by 0.26 eV and PBEsol by 0.27 eV), and by 0.7 at most. In a change of those from one species or surface to another it missed by 0.29 eV, or 23% of the changes' mean size. That met our own marks. It had no case like this one, with such a species on this sort of substrate, so these values' errors may be larger. The scale of Se is set in a metallic crystal, and carries over to other materials less well. On such scales r²SCAN's binding energies of gases were off from measurements by -0.1 to +0.1 eV for Sn, -1.2 to -0.3 eV for Ti, -1.1 to -0.3 eV for Cr, +0.3 to +0.4 eV for Fe and +0.2 to +0.9 eV for Co (at most 0.3%), and no other element was tested. A distance between such a line and another element's has that error too, and shifts between like compounds should be surer. On the molecules by which we chose the PAW files, r²SCAN's shifts differed on average from those of all-electron PySCF, whose whole core relaxes, by 0.03 eV for Se (2%; 2 molecules; 0.03 eV in the final-state part alone) and 0.17 eV for Mo (3%; 4 molecules; 0.04 eV in the final-state part alone). In tests on Al, Cu or Ru, a line moved by 0.02 eV on average and 0.07 at most with the holes twice as far apart, at the same coverage (6 holes, in PBEsol); by 0.01 eV on average and 0.02 at most with a finer k-mesh (6 holes, in PBEsol); by 0.04 eV on average and 0.14 at most with a cutoff of 600 eV and exact projectors (6 holes, in r²SCAN). At the top of a tall species the holes' distance moved one by 0.11 eV. No thicker slab of a metal was tested. No shift of a surface species from a free molecule was checked against measurements, and such a one also has the error of the face's vacuum level. The lines are for this coverage, and include the field of the species in the other cells. In three PBEsol tests outside metals, a quarter of the coverage moved a line by 0.14 to 0.37 eV, or 14 to 27% of the species' change to the vacuum level. A line also depends on its structure: bonds 0.02 Å shorter moved one molecule's Hf 4f by 0.22 eV.", "substrate": {"about": "Its own lines are of a hole in a supercell of 64 atoms of the bulk crystal, at the slab's calculated lattice. The scales' crystals have lattices of their own, so even a pure metal's line can differ a little from the one that sets its scale.", "binding_energy_eV": {"Mo 3d5/2": {"r²SCAN": 227.9, "RPBE": 227.9, "PBEsol": 227.9}}, "clean_face's_work_function_eV": {"r²SCAN": 4.63, "RPBE": 4.45, "PBEsol": 4.74}, "work_function_with_the_species_in_r²SCAN_eV": 4.07}, "lines": [{"line": "Se 3d5/2", "atom": "Se1", "which_is": "Se in H2Se, bonded to 2 H, and to 2 Mo of the surface", "atoms_like_it_with_itself": 1, "bond_lengths_ang": {"H": [1.5, 1.5], "surface Mo": [2.59, 2.59]}, "height_over_the_clean_face's_outermost_heavy_atom_ang": 2.2, "binding_energy_eV": {"r²SCAN": 56.24, "RPBE": 56.0, "PBEsol": 55.92}, "shifts": [{"from": "free H2Se's Se bonded to 2 H", "eV": {"r²SCAN": -1.6, "RPBE": -1.83, "PBEsol": -1.55}, "initial-state_part_in_r²SCAN_eV": 2.18, "final-state_part_in_r²SCAN_eV": -3.78}], "in_r²SCAN": {"bader_charge_without_and_with_the_hole_e": [-0.04, -0.09], "species'_gain_of_bader_electrons_with_the_hole": 0.84, "correction_for_the_hole's_images_already_included_eV": 0.0}}, {"line": "Mo 3d5/2", "atom": "Mo2", "which_is": "surface Mo bonded to 10 Mo, and to Se of the species", "atoms_like_it_with_itself": 2, "bond_lengths_ang": {"Mo": "2.67 to 3.18", "species Se": [2.59]}, "height_over_the_clean_face's_outermost_heavy_atom_ang": 0.1, "binding_energy_eV": {"r²SCAN": 227.71, "RPBE": 227.7, "PBEsol": 227.7}, "shifts": [{"from": "the substrate's own line", "eV": {"r²SCAN": -0.18, "RPBE": -0.2, "PBEsol": -0.2}, "initial-state_part_in_r²SCAN_eV": -0.06, "final-state_part_in_r²SCAN_eV": -0.12}], "in_r²SCAN": {"bader_charge_without_and_with_the_hole_e": [0.06, -0.38], "correction_for_the_hole's_images_already_included_eV": 0.0}}], "agreement_of_the_functionals": {"shifts_whose_sign_they_agree_on": 2, "shifts_whose_sign_they_disagree_on": 0, "their_mean_span": "0.15 eV, or 17% of the shifts' mean size"}, "clean_face's_top_atoms'_binding_energies_in_r²SCAN_eV": ["Mo bonded to 10 Mo, 0.0 Å deep: 227.71", "Mo bonded to 14 Mo, 2.1 Å deep: 228.03"], "structure": {"about": "In Å, with z along the outward normal. The atoms with lines are numbered, and the rest of the species and the slab's nearest atoms follow.", "cell_ang": [[10.891, 0.0, 0.0], [-3.63, 10.268, 0.0], [0.0, 0.0, 20.0]], "atoms": ["Se1 0.00 0.00 0.00", "Mo2 -0.50 1.32 -2.17", "H 1.03 0.33 1.03", "H -1.03 -0.33 1.03", "Mo 0.50 -1.32 -2.17", "Mo -1.36 3.85 -2.22", "Mo -1.35 0.00 -4.35", "Mo -3.20 1.28 -2.22", "Mo 0.45 2.58 -4.37", "Mo 2.30 1.29 -2.26", "Mo -2.26 2.56 -4.36", "Mo 1.35 0.00 -4.35", "Mo 1.36 3.86 -2.23", "Mo -2.29 -1.29 -2.26"]}, "run_times": ["the ground state of a slab in VASP, in PBEsol and then RPBE and then r²SCAN (67 atoms): 1,707 s on 16 vCPUs (AMD EPYC).", "a core hole of a slab in VASP, in PBEsol and then RPBE and then r²SCAN, 2 runs (67 atoms): 2,710 to 3,250 s each on 16 vCPUs (AMD EPYC, Intel Xeon)."]}